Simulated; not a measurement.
{"formula": "InAsTe3", "space_group": "P2_1/m", "property": "one free layer's structure and bands, and the energy to peel it off the crystal", "method": {"name": "r²SCAN+rVV10, with HSE06 for the gap that is marked so", "program": "dft", "known_error": "In our tests its exfoliation energies lay within the wide scatter of measurements for three crystals and 35% under the one measurement for a fourth, the gaps of 11 monolayers were on average a fifth narrower than tunnelling spectra give on a substrate (which itself narrows them), and the ionisation energies of three dichalcogenides were within 0.15 eV of the usual values on a substrate, so that with the narrow gaps their affinities came out 0.4 to 0.6 eV too large, while wide-gap BN's ionisation energy was 1.5 eV too small. Those tests were all without HSE06."}, "notes": ["X lies along the layer's a, and Y along its b.", "Here k is in the reciprocal vectors of the layer's cell.", "The layer's other figures leave out spin–orbit coupling.", "The shortest contact between the crystal's layers is Te–Te.", "The layer was relaxed with about 14 Å of vacuum between its images, keeping its symmetry, and wasn't tested for distortions or unstable vibrations. Its cell is converged to about 0.3% by its stress, with any steps made between relaxations in fixed cells.", "The space group and the ground state are the bulk crystal's, as are the sizes of the errors in the later notes, though their warnings about the method hold for the layer too."], "caution": "Some of these results are doubtful; see the notes after them.", "values": {"exfoliation_energy_meV_per_Å2": 20.1, "exfoliation_energy_meV_per_atom": 59, "layer_band_gap_eV": 0.14, "layer_gap_is_direct": null, "layer_least_direct_gap_eV": 0.19, "layer_least_direct_gap_at": "Y", "layer_band_gap_hse06_eV": 0.36, "layer_band_gap_with_spin_orbit_eV": 0.07, "layer_ionisation_energy_eV": 5.31, "layer_electron_affinity_eV": 5.16, "layer_magnetic_order": "none", "layer_thickness_between_outermost_nuclei_Å": 7.04, "layer_strain_when_freed_percent": {"least": -0.3, "greatest": -0.2}, "layer_spacing_in_the_crystal_Å": 10.24, "shortest_contact_between_layers_Å": 3.95}, "structure": {"free_layer": {"layer_group_in_its_standard_setting": "p2_1/m11", "cell": {"a": 4.149, "b": 7.047, "gamma": 90.0}, "columns": ["element", "x", "y", "height_Å"], "atoms": [["In", 0.75, 0.0891, -1.799], ["In", 0.25, 0.9109, 1.799], ["As", 0.25, 0.5985, -2.08], ["As", 0.75, 0.4015, 2.08], ["Te", 0.75, 0.4351, -3.52], ["Te", 0.25, 0.9226, -3.503], ["Te", 0.75, 0.7447, -0.035], ["Te", 0.25, 0.2553, 0.035], ["Te", 0.75, 0.0774, 3.503], ["Te", 0.25, 0.5649, 3.52]], "relaxed_in": "r²SCAN+rVV10"}, "bulk_crystal": {"cell": {"a": 7.06, "b": 4.163, "c": 10.237, "beta": 90.63}, "sites": [["In", "2e", 0.086, 0.25, 0.3245], ["As", "2e", 0.4047, 0.25, 0.702], ["Te", "2e", 0.0841, 0.25, 0.8425], ["Te", "2e", 0.4321, 0.25, 0.1567], ["Te", "2e", 0.7456, 0.25, 0.4979]], "relaxed_in": "r²SCAN+rVV10", "starting_structure": "a calculated one from the Alexandria database"}}, "ground_state": {"method": "r²SCAN+rVV10", "program": "dft", "energy_above_hull_meV_per_atom": 25, "magnetic_order": "none"}, "notes_on_the_results": {"notes": ["The layer's gap comes out indirect, with its valence top at a point near k = (0.19, 0.49) and its conduction bottom at Y, but by under 0.1 eV, too little for the method to settle.", "In HSE06, by the DFT code, at the same positions and without spin–orbit coupling, the layer's gap is 0.36 eV, direct or nearly so. The crystal's gap in HSE06 is 0.10 eV.", "In the DFT code's r²SCAN+rVV10, the layer's gap is 0.07 eV with spin–orbit coupling and 0.14 eV without. The gaps alone don't show whether it has inverted the bands.", "The remaining notes are on the crystal's structure and ground state.", "The ground state's bands, in r²SCAN+rVV10, touch or overlap only slightly, and that functional can close a real gap.", "Spin–orbit coupling takes the ground state's density of states at the Fermi level from 0.02 to 0.06 per eV per atom."]}, "run_times": {"this_property": ["r²SCAN+rVV10 single point, 9 runs (10 atoms): from 16 s (104 k-points, cell with vacuum) to 47 s (728 k-points) on 16 vCPUs (AMD EPYC), summing to 4.7 min.", "r²SCAN+rVV10 single point, 2 runs (10 atoms): 17 s (18 k-points) and 19 s (40 k-points, cell with vacuum) on 4 vCPUs.", "r²SCAN+rVV10 relaxation in a fixed cell, 4 runs (10 atoms, 104 k-points, cell with vacuum): from 19 s (4 steps) to 24 s (5 steps) on 16 vCPUs (AMD EPYC), summing to 86 s.", "r²SCAN+rVV10 single point with band energies, 8 runs (10 atoms, 40 k-points, cell with vacuum): from 9 s (bands at 12 k-points) to 21 s (bands at 64 k-points) on 16 vCPUs (AMD EPYC), summing to 2.0 min.", "HSE06 single point with band energies, 2 runs (10 atoms, 30 k-points): 45 s (bands at 6 k-points) and 47 s (bands at 5 k-points) on 32 vCPUs (AMD EPYC).", "HSE06 single point with band energies, 3 runs (10 atoms, 72 k-points): from 40 s (bands at 10 k-points) to 87 s (bands at 9 k-points) on 16 vCPUs, summing to 2.9 min.", "r²SCAN+rVV10+SOC single point with band energies, 2 runs (10 atoms, 18 k-points): 27 s (bands at 13 k-points) and 54 s (with a search for the band edges over many further k-points) on 16 vCPUs (AMD EPYC).", "Together these used 4.2 vCPU-hours."]}}